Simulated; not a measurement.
{"formula": "Zr12CuIn3", "space_group": "P4/mmm", "property": "relaxed structure and formation energy", "method": {"name": "r²SCAN", "program": "dft", "known_error": "On alloys and other crystals with few anions or none in our tests, it missed measured formation enthalpies by 0.05 eV per atom and volumes by 1.5% on average. Its competing phases and elements may have used any of our builds. Put on one zero, their energies agreed within 0.13 meV per atom in nine of ten, but about one magnetic run in fifty ended in another state."}, "notes": ["A learned potential took the relaxation's first steps, and DFT finished it. No distortion of lower symmetry was looked for, except any that an order of spins or orbitals brings, so the crystal may be unstable against one.", "The hull is built from a list of measured and predicted phases of these elements, in the same method. Most of those were relaxed by a learned potential and then loosely by DFT, which in a few left the potential's cell as it was.", "In our tests the cohesive energies of 22 transition metals missed by 0.4 eV per atom on average, and a compound carries its elements' errors in proportion.", "The states at the Fermi level are averaged over about 0.1 eV.", "A label such as Zr1 counts that element's sites, in the structure's order.", "The formation energy is relative to ω-Zr (lower in r²SCAN than its usual form), fcc Cu and tetragonal In.", "Our list of phases has no other structure of this formula, so none was compared."], "values": {"formation_energy_eV_per_atom": -0.204, "energy_above_hull_meV_per_atom": 44, "cohesive_energy_eV_per_atom": 5.16, "band_gap_eV": 0.0, "states_at_fermi_level_per_eV_per_atom": 0.95, "unenhanced_sommerfeld_coefficient_mJ_per_K2_per_mol_of_atoms": 2.25, "density_g_per_cm3": 7.19, "volume_Å3_per_atom": 21.69, "magnetic_order": "none", "dimensions_of_bonding": 3, "is_polar": false, "nearest_neighbours_Å": {"Zr–Cu": 3.03, "Zr–Zr": 3.03, "Zr–In": 3.14}, "neighbours": {"Zr1": "8 Zr at 3.03 Å and 4 Cu at 3.14 Å [cuboctahedron]", "Zr2 and Zr3": "4 In at 3.14 Å and 8 Zr at 3.15 to 3.17 Å [cuboctahedron]", "Zr4": "8 Zr (2 at 3.03, 4 at 3.14 and 2 at 3.16 Å), 2 Cu at 3.03 Å and 2 In at 3.15 Å [cuboctahedron]", "Zr5": "8 Zr (4 at 3.14, 2 at 3.15 and 2 at 3.17 Å) and 4 In (2 at 3.15 and 2 at 3.17 Å) [cuboctahedron]", "Cu": "12 Zr (8 at 3.03 and 4 at 3.14 Å) [cuboctahedron]", "In1 and In2": "12 Zr at 3.14 to 3.17 Å [cuboctahedron]"}, "lowest_mixture_of_other_formulas": [{"formula": "Zr3In", "space_group": "Pm-3m", "share_of_atoms": 0.75, "formation_energy_eV_per_atom": -0.298, "structure_is_from": "the Materials Project"}, {"formula": "Zr2Cu", "space_group": "I4/mmm", "share_of_atoms": 0.188, "formation_energy_eV_per_atom": -0.128, "structure_is_from": "the Materials Project"}, {"formula": "Zr", "share_of_atoms": 0.062}], "energy_above_that_mixture_meV_per_atom": 44}, "structure": {"cell": {"a": 4.434, "c": 17.645}, "sites": [["Zr", "1a", 0, 0, 0], ["Zr", "1b", 0, 0, 0.5], ["Zr", "2g", 0, 0, 0.2445], ["Zr", "4i", 0, 0.5, 0.1173], ["Zr", "4i", 0, 0.5, 0.3729], ["Cu", "1c", 0.5, 0.5, 0], ["In", "1d", 0.5, 0.5, 0.5], ["In", "2h", 0.5, 0.5, 0.2444]], "relaxed_in": "r²SCAN", "before_relaxation": {"source": "a calculated one from the Alexandria database", "space_group": "P4/mmm", "cell": {"a": 4.453, "c": 17.681}, "sites": [["Zr", "1a", 0, 0, 0], ["Zr", "1b", 0, 0, 0.5], ["Zr", "2g", 0, 0, 0.2446], ["Zr", "4i", 0, 0.5, 0.1174], ["Zr", "4i", 0, 0.5, 0.3729], ["Cu", "1c", 0.5, 0.5, 0], ["In", "1d", 0.5, 0.5, 0.5], ["In", "2h", 0.5, 0.5, 0.2447]]}}, "notes_on_the_results": {"notes": ["The relaxed crystal is itself among the listed phases, one from Alexandria.", "No lower state came from starting with parallel or opposed spins."]}, "run_times": {"relaxation_and_ground_state": ["The learned potential PET-MAD, first guess at the structure, which DFT may not use (16 atoms): 8 s on 4 vCPUs (AMD EPYC).", "r²SCAN single point, 20 runs (16 atoms): from 9 s (98 k-points, light settings) to 2.4 min (98 k-points, spin-polarised, light settings) on 4 vCPUs (Intel Xeon), summing to 22 min.", "r²SCAN single point, 3 runs (16 atoms): from 8 s to 37 s (both of those: 98 k-points, spin-polarised, light settings) on 16 vCPUs, summing to 76 s.", "r²SCAN relaxation (16 atoms, 144 k-points, 4 steps): 9 s on 16 vCPUs (AMD EPYC).", "r²SCAN single point with band energies (16 atoms, 243 k-points, bands at 100 k-points): 11 s on 16 vCPUs (AMD EPYC).", "Together these used 1.9 vCPU-hours."]}}